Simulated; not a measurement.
{"formula": "Ti5Si4", "space_group": "P4_12_12", "property": "vacancy", "of": {"defect": "Si vacancy", "site": ["Si", "8b", 0.1427, 0.7946, 0.9227], "charge": 0}, "method": {"name": "r²SCAN supercell, relaxed in a fixed cell", "program": "dft", "known_error": "In 25 pure metals the vacancy's energy was 0.3 eV from the measured one on average and up to 1.1 eV off; no alloy or metallic compound was checked, and of magnetic compounds only two oxides, whose O vacancies were 0.3 and 0.9 eV too high."}, "notes": ["It is in a supercell of 72 atoms that repeats every 9.5 Å.", "In the compound the chemical potential of Si is at most its element's, and wherever it is lower, the vacancy costs less by as much.", "An element's sites are numbered in the order in which the structure lists them."], "structure": {"cell": {"a": 6.684, "c": 12.157}, "sites": [["Ti", "4a", 0.1713, 0.1713, 0], ["Ti", "8b", 0.0028, 0.3458, 0.2178], ["Ti", "8b", 0.0041, 0.8507, 0.1219], ["Si", "8b", 0.0453, 0.3007, 0.8131], ["Si", "8b", 0.1427, 0.7946, 0.9227]], "relaxed_in": "r²SCAN", "starting_structure": "a calculated one from the Materials Project"}, "values": {"formation_energy_with_its_atom_put_in_its_element_eV": 3.24, "the_same_with_no_atom_moved_eV": 3.52, "element_as": "Si (space group Fd-3m)", "change_of_net_moment_muB": 0.0}, "ground_state": {"method": "r²SCAN", "program": "dft", "energy_above_hull_meV_per_atom": 0, "magnetic_order": "none"}, "notes_on_the_results": {"notes": ["Of the sites that DFT relaxed, the cheapest is Si2.", "Relaxing moves the nearest atoms: 1 Si by under 0.01 Å; 8 Ti by between 0.14 Å inwards and 0.15 Å outwards.", "A learned potential (PET-OMat) gave DFT its first guesses, and found no other low minimum by pushing the atoms around this vacancy. Also relaxed: Si1, at the same energy (its largest move is Ti's 0.15 Å)."]}, "run_times": {"this_property": ["The learned potential PET-OMat, relaxations of a supercell with a vacancy (71 atoms, 2 defect positions): 79 s on 16 vCPUs (AMD EPYC).", "r²SCAN relaxation in a fixed cell, 3 runs (3×3×3 k-mesh): from 1.7 min (71 atoms, 4 steps) to 3.2 min (71 atoms, 6 steps) on 16 vCPUs (AMD EPYC), summing to 6.7 min.", "r²SCAN single point, 9 runs: from 41 s (36 atoms, 300 k-points) to 9.9 min (71 atoms, 3×3×3 k-mesh, spin-polarised) on 16 vCPUs (AMD EPYC), summing to 47 min.", "r²SCAN single point (36 atoms, 54 k-points): 30 s on 4 vCPUs (AMD EPYC).", "Together these used 15 vCPU-hours.", "Its runs, timed or not, include those on the perfect crystal, but not any shared ones behind its element's energy."]}}